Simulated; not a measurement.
{"formula": "Pd6AgZn2", "space_group": "Fmmm", "property": "plasma frequency and Fermi velocity", "method": {"name": "r²SCAN", "program": "The DFT code and BoltzTraP2 26.3.1", "known_error": "In our tests on 28 metals, its plasma frequencies missed the measured ones by 13% in the median and were mostly too high, most of all in the magnets Fe and FeSn, at 1.7 and 2.6 times the measured."}, "notes": ["BoltzTraP2 interpolated the bands from 1781 irreducible k-points. The sums over the Fermi surface are at 300 K, without spin–orbit coupling. The plasma frequency is Drude's, unscreened. All electrons are taken to have one mean free path λ, which isn't calculated. Correlations that make electrons heavier are left out."], "values": {"plasma_frequency_eV": 5.97, "rms_fermi_velocity_1e5_m_per_s": 7.21, "resistivity_times_mean_free_path_1e-16_ohm_m2": 10.8, "lowest_plasma_frequency_eV": 5.9, "highest_plasma_frequency_eV": 6.02, "resistivity_times_mean_free_path_along_best_axis_1e-16_ohm_m2": 10.5, "resistivity_times_mean_free_path_along_worst_axis_1e-16_ohm_m2": 11.2}, "structure": {"cell": {"a": 4.102, "b": 10.537, "c": 12.304}, "sites": [["Pd", "8h", 0, 0.3336, 0], ["Pd", "16m", 0, 0.1575, 0.1719], ["Ag", "4a", 0, 0, 0], ["Zn", "8i", 0, 0, 0.3383]], "relaxed_in": "r²SCAN", "starting_structure": "a calculated one from the Alexandria database"}, "ground_state": {"method": "r²SCAN", "program": "dft", "energy_above_hull_meV_per_atom": 39, "magnetic_order": "none"}, "notes_on_the_results": {"notes": ["The plasma frequency is 6.02 eV along b, 5.98 along a and 5.90 along c, with a root mean square of 5.97. On their own k-mesh, these sums have 0.39 states per eV and atom at the Fermi level.", "The resistivity times λ is 10.5 × 10⁻¹⁶ Ω m² along a, 10.5 along c and 11.2 along b, with a harmonic mean of 10.8."]}, "run_times": {"this_property": ["r²SCAN single point with band energies (9 atoms, 375 k-points, bands at 121 k-points): 23 s on 4 vCPUs (AMD EPYC).", "r²SCAN single point with band energies, 7 runs (9 atoms, 375 k-points): from 15 s (bands at 259 k-points) to 21 s (bands at 891 k-points) on 16 vCPUs (AMD EPYC), summing to 2.1 min.", "BoltzTraP2, band interpolation and Boltzmann transport, 4 runs (9 atoms, 6 bands): from 12 s (121 irreducible k-points) to 22 s (1,781 irreducible k-points) on 4 vCPUs (AMD EPYC), summing to 61 s.", "Together these used 39 vCPU-minutes."]}}